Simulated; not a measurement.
{"formula": "Mg4Rh5Zn", "space_group": "P4/mmm", "property": "plasma frequency and Fermi velocity", "method": {"name": "r²SCAN", "program": "The DFT code and BoltzTraP2 26.3.1", "known_error": "In our tests on 28 metals, its plasma frequencies missed the measured ones by 13% in the median and were mostly too high, most of all in the magnets Fe and FeSn, at 1.7 and 2.6 times the measured."}, "notes": ["BoltzTraP2 interpolated the bands from 891 irreducible k-points. The sums over the Fermi surface are at 300 K, without spin–orbit coupling. The plasma frequency is Drude's, unscreened. All electrons are taken to have one mean free path λ, which isn't calculated. Correlations that make electrons heavier are left out."], "structure": {"cell": {"a": 3.071, "c": 15.332}, "sites": [["Mg", "2g", 0, 0, 0.1015], ["Mg", "2g", 0, 0, 0.3046], ["Rh", "1c", 0.5, 0.5, 0], ["Rh", "2h", 0.5, 0.5, 0.2027], ["Rh", "2h", 0.5, 0.5, 0.4071], ["Zn", "1b", 0, 0, 0.5]], "relaxed_in": "r²SCAN", "starting_structure": "a calculated one from the Alexandria database"}, "values": {"plasma_frequency_eV": 6.67, "rms_fermi_velocity_1e5_m_per_s": 7.38, "resistivity_times_mean_free_path_1e-16_ohm_m2": 8.31, "lowest_plasma_frequency_eV": 5.95, "highest_plasma_frequency_eV": 7.0, "resistivity_times_mean_free_path_along_best_axis_1e-16_ohm_m2": 7.4, "resistivity_times_mean_free_path_along_worst_axis_1e-16_ohm_m2": 11.0}, "ground_state": {"method": "r²SCAN", "program": "dft", "energy_above_hull_meV_per_atom": 3, "magnetic_order": "none"}, "notes_on_the_results": {"notes": ["The plasma frequency is 7.00 eV in the ab plane and 5.95 along c, with a root mean square of 6.67. On their own k-mesh, these sums have 0.45 states per eV and atom at the Fermi level.", "The resistivity times λ is 7.40 × 10⁻¹⁶ Ω m² in the ab plane and 11.0 along c, with a harmonic mean of 8.31."]}, "run_times": {"this_property": ["r²SCAN single point with band energies (10 atoms, 324 k-points, bands at 63 k-points): 13 s on 4 vCPUs (AMD EPYC).", "r²SCAN single point with band energies, 6 runs (10 atoms, 324 k-points): from 8 s (bands at 144 k-points) to 19 s (bands at 891 k-points) on 16 vCPUs (AMD EPYC), summing to 79 s.", "BoltzTraP2, band interpolation and Boltzmann transport, 4 runs (10 atoms, 12 bands): from 16 s (366 irreducible k-points) to 24 s (891 irreducible k-points) on 4 vCPUs (AMD EPYC), summing to 78 s.", "Together these used 27 vCPU-minutes."]}}